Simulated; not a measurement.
{"formula": "Eu3MnO6", "space_group": "R-3", "property": "magnetic ground state among collinear orders", "method": {"name": "r²SCAN+U (U = 1.7 eV on Mn)", "program": "dft", "known_error": "On oxides and halides with a U in our tests, it told rightly whether a magnet has a net moment or is an antiferromagnet in 158 of 184, missed measured ordered moments by 0.3 μB on average, and gave an order to 10 of 11 that really have none. Its competing phases and elements may have used any of our builds. Put on one zero, their energies agreed within 0.13 meV per atom in nine of ten, but about one magnetic run in fifty ended in another state."}, "notes": ["The moments are spins alone, and a site's is that within a sphere whose radius is about 0.4 of its atom's shortest bond.", "A label such as Mn1 counts that element's sites, in the structure's order.", "The polarisation is averaged over about 0.1 eV.", "r²SCAN can make the volume of a compound of divalent Eu 5% too small. It also binds trivalent Eu too weakly, by about 0.6 eV for each Eu atom beyond its usual error, in our test against measurement."], "caution": "Some of these results are doubtful; see the notes after them.", "structure": {"cell": {"a": 9.528, "c": 10.825}, "sites": [["Eu", "18f", 0.0424, 0.2687, 0.2004], ["Mn", "3a", 0, 0, 0], ["Mn", "3b", 0, 0, 0.5], ["O", "18f", 0.0272, 0.1773, 0.8971], ["O", "18f", 0.0299, 0.1885, 0.4043]], "relaxed_in": "r²SCAN+U (U = 1.7 eV on Mn)", "starting_structure": "a guess, made by putting other elements into another crystal's structure, and relaxing or resizing it with learned potentials"}, "values": {"magnetic_order": "ferrimagnetic", "kind_of_order_is_decided_in_this_method": false, "net_moment_μB_per_formula_unit": 19.0, "magnetisation_T": 1.56, "site_moments_μB": {"Eu": 6.17, "Mn1": -2.58, "Mn2": 2.86, "O1": -0.05, "O2": -0.08}, "spin_polarisation_at_fermi_level_percent": 100, "whole_band_gap_of_the_insulating_spin_eV": 3.06, "list_of_orders": [{"order": "the ground state's order (spins opposed in all of the Mn1–Mn2 pairs at 5.43 Å, none of the Eu–Eu pairs at 3.48 Å and all of the Eu–Mn1 pairs at 3.23 Å)", "energy_meV_per_magnetic_atom": -0.2}, {"order": "parallel spins", "energy_meV_per_magnetic_atom": 0}, {"order": "spins opposed in all of the Mn1–Mn2 pairs at 5.43 Å, none of the Eu–Eu pairs at 3.48 Å and none of the Eu–Mn1 pairs at 3.23 Å", "energy_meV_per_magnetic_atom": 9.9}, {"order": "Eu opposed to Mn (spins opposed in none of the Mn1–Mn2 pairs at 5.43 Å, none of the Eu–Eu pairs at 3.48 Å and all of the Eu–Mn1 pairs at 3.23 Å)", "energy_meV_per_magnetic_atom": 10.0}]}, "ground_state": {"method": "r²SCAN+U", "program": "dft", "energy_above_hull_meV_per_atom": 57}, "notes_on_the_results": {"notes": ["By their coarse meshes of k-points, the list's energies can be several meV off.", "Its Eu has a moment of about 6 μB, which marks it as trivalent, or nearly so. The real trivalent ion has no moment in its ground state, since its orbital moment, which is left out here, cancels its spin. r²SCAN+U also puts its one empty majority-spin 4f level at or just above the Fermi level, which closes any real gap or makes it far too narrow.", "The magnetic order is undecided, since the lowest states are too close to rank with confidence. One of them has a net moment of 22.0 μB per formula unit, and the values are for another. Mn spins are opposed in all of the Mn1–Mn2 pairs at 5.41 Å and in all at 5.79 Å.", "This is the lowest state found from 35 collinear starts. The list's distances and energies, per Eu or Mn atom, are from rougher runs with fewer k-points, on the structure relaxed from parallel spins. With the two compared states relaxed and with the full k-points, this state lies 0.8 meV per Eu or Mn atom below parallel spins. The list leaves out further states, from +10.2 up.", "The Mn ions lie on a symmetry axis and, by a rough count from the net moment, may have their d level partly filled. Uniform strains that split it led to no clearly lower state, but no run started from a Jahn–Teller distortion that alternates from ion to ion. So r²SCAN+U could have missed a gap that needs such a distortion, or an order of the orbitals or charges.", "The electrons with a U may settle in several states, and this is the lowest that a search found in this cell.", "It is a half-metal, with its gap in the minority spin. r²SCAN puts europium's filled 4f states too high, which often closes a gap, and then makes its magnetic order and spin polarisation unreliable. In that functional the crystal's electrons nearly fill whole bands, so the real one may well be a semiconductor."]}}